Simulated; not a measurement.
{"formula": "Fe6Pd12Cu", "space_group": "R-3", "property": "orbital make-up of the electronic states", "method": {"name": "r²SCAN, with Löwdin's projections of the states", "program": "our DFT code", "known_error": "In our tests on 61 crystals, our DFT code and VASP agreed within 0.05 eV on a centre and 1 point on a share nine times in ten, but another choice of orbitals often changes a share by 10 to 60% of itself, and typically moves a centre by 0.1 eV, or by 0.3 for an early metal's d and 0.7 for a metal's p."}, "notes": ["Our DFT code projects the states on free atoms' orbitals, made orthogonal by Löwdin's method, and our own script averages over energy, so counts and shares are approximate.", "A shell's centre is the mean energy of the middle 80% of its filled states, over all its element's atoms, and its marks are the means around their 10% and 90% points. Its count includes its share of the bonds, so a formally empty shell has one too.", "Energies are from the Fermi level, and states are counted down to −12 eV. A shell may have gaps between its marks, so its centre is a mean and needn't be a level. Weight in a distant band can pull a mark far out, and the centre too.", "Densities of states are of both spins, and are converged to about 5%, except beside narrow peaks and in dips. Those at the Fermi level are averaged over about 0.1 eV, so beside a steep edge they take in its tail.", "The rest of the states lies in shells that aren't named, such as most elements' outer s, or in no orbital, as between the atoms. Most metals' empty p shells aren't projected on, so their neighbours' counts and shares take in part of that weight.", "The remaining notes are on the crystal's structure and ground state.", "r²SCAN puts the magnetic metals Cr, Fe and Co too low in energy beside many of their compounds, so one that has been made can seem unstable, most of all where that element is among its competing phases.", "r²SCAN can give a metal moments that are too large, or that the real one lacks, and can choose the wrong order."], "values": {"filled_shells": {"Fe 3d": {"electrons_per_atom": 6.4, "centre_eV": -3.57, "lower_mark_eV": -5.4, "upper_mark_eV": -0.9}, "Pd 4d": {"electrons_per_atom": 9.3, "centre_eV": -3.15, "lower_mark_eV": -5.2, "upper_mark_eV": -1.2}, "Cu 3d": {"electrons_per_atom": 9.8, "centre_eV": -2.23, "lower_mark_eV": -3.8, "upper_mark_eV": -1.2}}, "states_at_the_fermi_level_per_eV_per_atom": 0.61, "mean_states_per_eV_per_atom_in_ranges_from_the_fermi_level": {"−1.5 to 0 eV": 0.98, "−0.3 to 0 eV": 0.65, "0 to 0.3 eV": 0.68, "0 to 1.5 eV": 0.82}, "shares_at_the_fermi_level_percent": {"Fe 3d": 48, "Pd 4d": 30, "Cu 3d": 2, "the rest": 21}, "states_at_the_fermi_level_per_eV_per_atom_of_its_element": {"Fe 3d": 0.92, "Pd 4d": 0.28, "Cu 3d": 0.19}}, "structure": {"cell": {"a": 11.82, "c": 6.638}, "sites": [["Fe", "18f", 0.0291, 0.2758, 0.3384], ["Pd", "18f", 0.0089, 0.1398, 0.6649], ["Pd", "18f", 0.0664, 0.5598, 0.671], ["Cu", "3a", 0, 0, 0]], "relaxed_in": "r²SCAN", "starting_structure": "a calculated one from the Alexandria database"}, "ground_state": {"method": "r²SCAN", "program": "our DFT code", "energy_above_hull_meV_per_atom": 47, "magnetic_order": "ferromagnetic"}, "notes_on_the_results": {"notes": ["Within 1.5 eV of the Fermi level the density of states, per eV and atom and averaged over about 0.1 eV, is highest (1.71) at the lower end of that range. Within 1.5 eV of the Fermi level it is lowest (0.60) at −0.40 eV."]}, "run_times": {"this_property": ["Our DFT code, r²SCAN single point with density of states (19 atoms, 7×7×7 k-mesh, 12×12×12 k-mesh for the density of states, spin-polarised): 6.5 min on 16 vCPUs (Intel Xeon)."]}}